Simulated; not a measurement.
{"formula": "Rb2Se2", "space_group": "P-62m", "property": "Seebeck coefficient against doping and temperature", "of": {"carriers": "holes"}, "method": {"name": "Boltzmann equation at a constant relaxation time, on r²SCAN's bands with spin–orbit coupling and without rVV10", "program": "The DFT code and BoltzTraP2 26.3.1", "known_error": "In our only tests with gaps over 1 eV in r²SCAN, on three oxides and TiCoSb, whose gaps reach 2.2 eV, it fell short of all 14 measured coefficients, typically by a third. Our checks add no k-points between the lines that a note describes, so a value can occasionally be off by several times what they show, above all where many bands cross near an edge, as in a supercell."}, "notes": ["Each mass is that of one parabolic band with as many holes and the same conductivity or Seebeck coefficient. Those are of the holes alone, and count the undoped crystal's own among them.", "While one sign of carrier conducts, the coefficient depends on how the relaxation time changes with energy, and not on its length. The second set of values has scattering in proportion to the density of states, which in doped crystals missed measurements by more, nearly always falling short, and sometimes had the wrong sign.", "Doping only moves the Fermi level in the static crystal's bands, which is crude at 10²¹ per cm³. Phonon drag and polarons are left out, and whether the crystal can be so doped or so heated isn't calculated.", "The remaining notes are on the crystal's structure and ground state.", "A real form can lie above another if it is made at high pressure or temperature. DFT can also misrank two forms, as r²SCAN puts rutile above anatase, and hcp Co above bcc.", "The gap in r²SCAN+rVV10 is typically 20 to 30% too narrow, by our tests."], "caution": "Some of these results are doubtful; see the notes after them.", "structure": {"cell": {"a": 9.272, "c": 6.145}, "sites": [["Rb", "3f", 0.3134, 0, 0], ["Rb", "3g", 0.6479, 0, 0.5], ["Se", "2e", 0, 0, 0.3045], ["Se", "4h", "1/3", "2/3", 0.1969]], "relaxed_in": "r²SCAN+rVV10", "starting_structure": "a calculated one from the Materials Project"}, "values": {"net_doping_per_cm3": [1e+18, 1e+19, 1e+20, 1e+21], "seebeck_coefficient_microvolt_per_K": {"300 K": [630, 432, 244, 108], "600 K": [743, 545, 350, 170], "900 K": [111, 581, 397, 205]}, "seebeck_coefficient_with_scattering_by_density_of_states_microvolt_per_K": {"300 K": [554, 357, 168, 36], "600 K": [662, 466, 271, 106], "900 K": [-488, 463, 333, 152]}, "seebeck_coefficient_by_axis_microvolt_per_K": {"a": {"300 K": [596, 399, 206, null], "600 K": [682, 484, 287, 104], "900 K": [356, 531, 339, 150]}, "c": {"300 K": [641, 444, 256, 120], "600 K": [756, 558, 362, 179], "900 K": [83, 589, 405, 211]}}, "conductivity_over_relaxation_time_1e18_per_ohm_m_s": {"300 K": [0.012, 0.12, 1.2, 9.1], "600 K": [0.009, 0.09, 0.89, 7.8], "900 K": [0.013, 0.073, 0.71, 6.5]}, "conductivity_over_relaxation_time_by_axis_1e18_per_ohm_m_s": {"a": {"300 K": [0.0046, 0.046, 0.42, null], "600 K": [0.0023, 0.023, 0.22, 1.4], "900 K": [0.002, 0.014, 0.13, 1.0]}, "c": {"300 K": [0.027, 0.27, 2.6, 23], "600 K": [0.022, 0.22, 2.2, 20], "900 K": [0.036, 0.19, 1.9, 18]}}, "undoped_seebeck_coefficient_microvolt_per_K": {"600 K": -787, "900 K": -593}, "undoped_seebeck_coefficient_with_scattering_by_density_of_states_microvolt_per_K": {"600 K": -944, "900 K": -661}, "undoped_seebeck_coefficient_by_axis_microvolt_per_K": {"a": {"600 K": -543, "900 K": -371}, "c": {"600 K": -814, "900 K": -609}}, "undoped_conductivity_over_relaxation_time_1e18_per_ohm_m_s": {"600 K": 0.00029, "900 K": 0.021}, "undoped_conductivity_over_relaxation_time_by_axis_1e18_per_ohm_m_s": {"a": {"600 K": 4.3e-05, "900 K": 0.0021}, "c": {"600 K": 0.00078, "900 K": 0.058}}, "undoped_carriers_of_each_sign_per_cm3": {"600 K": 4000000000000000.0, "900 K": 3.2e+17}, "fermi_level_below_the_valence_band_top_eV": {"300 K": [-0.12, -0.06, 0.0, 0.1], "600 K": [-0.32, -0.2, -0.08, 0.06], "900 K": [-0.53, -0.36, -0.18, 0.02]}, "conductivity_mass_in_electron_masses": {"300 K": [2.3, 2.3, 2.4, 3.1], "600 K": [3.1, 3.1, 3.2, 3.6], "900 K": [3.9, 3.9, 4.0, 4.3]}, "seebeck_mass_in_electron_masses": {"300 K": [2.9, 2.9, 3.0, 3.9], "600 K": [3.5, 3.5, 3.5, 3.7], "900 K": [3.4, 3.4, 3.4, 3.3]}, "highest_power_factor_over_relaxation_time_1e10_W_per_m_K2_s": {"300 K": 11, "600 K": 22, "900 K": 27}, "doping_at_that_power_factor_per_cm3": {"300 K": 1e+21, "600 K": 1e+21, "900 K": 1e+21}, "seebeck_coefficient_at_that_power_factor_microvolt_per_K": {"300 K": 108, "600 K": 170, "900 K": 205}, "gap_of_these_bands_eV": 1.1}, "ground_state": {"method": "r²SCAN+rVV10", "program": "dft", "energy_above_hull_meV_per_atom": 14, "magnetic_order": "none"}, "notes_on_the_results": {"notes": ["The undoped crystal's own electrons and holes change the coefficient by 10 μV/K or more up to 10¹⁹ per cm³ at 900 K, and the second set's often at heavier doping and lower temperature too. Those values hang on the gap, and on giving electrons and holes the same relaxation time. r²SCAN usually makes a gap too narrow. HSE06 gives these bands a gap of 1.74 eV.", "The bands have a gap of 1.10 eV, against a gap of 1.22 eV without spin–orbit coupling.", "Within 0.3 eV of their top, the valence bands have maxima at Γ (one valley), at K (one valley, in one spin–orbit branch, 0.11 eV lower), at K (2 valleys, 0.13 eV lower) and at Γ (one valley, 0.24 eV lower). Valleys with a barrier of under 15 meV between them count as one. Where the coupling parts the spins, a valley that is named for a point may lie beside it. Where two bands cross, the interpolation can make the crossing look like a valley.", "The sums count the calculated bands' states within 1.2 eV of the band edges, with BoltzTraP2's limit on the Fermi function's argument (fd._FD_XMAX) set to 60. For the second set, our script finds the mean squared velocity at each energy in bins of 0.005 meV, on up to eight randomly shifted k-meshes.", "BoltzTraP2 interpolated the bands from 218 k-points that symmetry leaves distinct, and misses further points near the edges by about 1 meV. The crystal's lattice planes lie up to 8.0 Å apart, so each k-point near a band edge was put on a line of 16 across the zone, at right angles to those planes. As a check, the sums were repeated with lines of half as many, with other random shifts. That changes the given tables of Seebeck coefficients and conductivities by 5% or less, with a coefficient's size taken as at least 86 μV/K and at most 500. Any that it changes by over 5%, or doesn't give, is null, as is an axis's coefficient wherever its conductivity is. So is any mass or power factor that rests on one, or itself changes by over 10%, or whose best doping isn't settled.", "The undoped values hang on the gap, and the coefficient above all on the assumption that electrons and holes have the same relaxation time. At 600 K they hold only for a perfect crystal, since a real one's defects can outnumber so few carriers. At 300 K so few carriers cross the gap that they aren't given.", "The values without an axis are for grains of all orientations side by side. It can conduct under 5% as well in the plane of a and b as it does at best, so the coefficient there is of little use, and a few carriers of the other sign can set it.", "The highest power factor is sought among the dopings of 10¹⁷ to 10²¹ per cm³ that give the coefficient the carriers' own sign, and leave the Fermi level within 0.5 eV of the gap. At 300, 600 and 900 K it is still rising at one of those limits.", "The remaining notes are on the crystal's structure and ground state.", "The crystal lies 14 meV per atom above another structure of this formula, one built by analogy with a form of RbTe, in space group Pbam."]}, "run_times": {"this_property": ["r²SCAN single point, 2 runs (12 atoms): 17 s (36 k-points) and 27 s (96 k-points) on 4 vCPUs (AMD EPYC).", "r²SCAN single point with band energies (12 atoms, 36 k-points, bands at 44 k-points): 20 s on 16 vCPUs (AMD EPYC).", "r²SCAN single point with band energies, 2 runs (12 atoms, 36 k-points): 22 s (bands at 6 k-points) and 25 s (bands at 12 k-points) on 4 vCPUs (AMD EPYC).", "r²SCAN+SOC single point with band energies, 3 runs (12 atoms, 36 k-points): from 18 s (bands at 16 k-points) to 88 s (bands at 72 k-points) on 16 vCPUs, summing to 3.1 min.", "r²SCAN+SOC single point with band energies (12 atoms, 36 k-points, bands at 114 k-points): 3.8 min on 16 vCPUs (Intel Xeon).", "BoltzTraP2, band interpolation and Boltzmann transport, 2 runs (12 atoms, 18 bands): 14 s (155 irreducible k-points) and 16 s (218 irreducible k-points) on 4 vCPUs (AMD EPYC).", "BoltzTraP2, band interpolation and search for valleys (12 atoms, 18 bands, 110 irreducible k-points): 3 s on 4 vCPUs (AMD EPYC).", "Together these used 2.1 vCPU-hours."]}}